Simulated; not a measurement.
{"formula": "Zn2MnTe3", "space_group": "Cc", "property": "surface energy and band edges", "of": {"face": "(3 3 -1)", "terminations": ["Zn2MnTe3, with Zn2MnTe3 at 2.18 Å beneath it as cut", "Zn2MnTe3, with Zn2MnTe3 at 2.18 Å beneath it as cut"]}, "method": {"name": "r²SCAN+rVV10 on a slab", "program": "dft", "known_error": "Magnets with a gap are untested, and on ten faces of other crystals ionisation energies were on average 0.8 eV too low in r²SCAN and 0.4 eV off in HSE06, and up to 1.7 and 1.1 too low."}, "notes": ["The slab was started in the crystal's magnetic order, and no other was tried at the face.", "The moments are sizes, for each element's outermost atoms, however deep those lie. Each is within a sphere whose radius is about 0.4 of its atom's shortest bond, so a change in that bond at the face changes the value by that alone.", "The cut breaks 5.0 Zn–Te (2.64 Å) and 2.5 Mn–Te (2.71 Å) bonds per nm², for the two new faces together.", "The slab's two sides end in the same planes, but their atoms may lie differently, so its energy and stress are their means, and any pair of numbers has one for each.", "The slab's atoms weren't shaken in DFT, so any distortion that orders the orbitals at the face may have been missed. In our tests with a U on six faces whose ions have a choice of orbitals, shaking lowered two surface energies, by 12 and 23%.", "The slab is bare and stoichiometric. A learned potential (PET-OMat) chose its cut and starting positions, from which r²SCAN+rVV10 relaxed it, with its middle held. A reconstruction may have been missed.", "The remaining notes are on the crystal's structure and ground state.", "Without a U, the gap in r²SCAN+rVV10 of a compound with moments on an open d shell can be several times too narrow.", "With spin–orbit coupling a gap in r²SCAN+rVV10 is usually too narrow, so it needn't be nearer the real one than the gap without.", "r²SCAN+rVV10 can choose the wrong magnetic order, or give one to a crystal that really has none."], "caution": "The crystal's structure or ground state is in some doubt; see the notes after the results.", "structure": {"cell": {"a": 7.538, "b": 13.063, "c": 7.5, "beta": 109.34}, "sites": [["Zn", "4a", 0, 0.0835, 0], ["Zn", "4a", 0.0001, 0.2474, 0.5004], ["Mn", "4a", 0.0005, 0.4164, 0.9994], ["Te", "4a", 0.1189, 0.0822, 0.3727], ["Te", "4a", 0.1285, 0.2463, 0.8737], ["Te", "4a", 0.1296, 0.4122, 0.3808]], "relaxed_in": "r²SCAN+rVV10", "starting_structure": "a calculated one from the Alexandria database", "slab": {"atoms": 192, "thickness_A": 17.4, "surface_cell": {"a": 7.54, "b": 42.46, "gamma": 90.1}}}, "values": {"mean_surface_energy_J_per_m2": 0.47, "ionisation_energy_eV": [5.54, 5.55], "electron_affinity_eV": [3.62, 3.63], "mean_tensile_surface_stress_averaged_over_directions_N_per_m": 0.3, "outer_atoms_move_out_from_slab_middle_A": [{"Te": 0.2, "Zn": -0.58, "Mn": -0.59}, {"Te": 0.2, "Zn": -0.58, "Mn": -0.56}], "moment_within_spheres_of_topmost_atoms_μB": [{"Mn": 4.37}, {"Mn": 4.38}], "their_moment_within_spheres_in_the_crystal_μB": [{"Mn": 4.33}, {"Mn": 4.33}]}, "ground_state": {"method": "r²SCAN+rVV10", "program": "dft", "energy_above_hull_meV_per_atom": 17, "magnetic_order": "antiferromagnetic"}, "notes_on_the_results": {"notes": ["HSE06 wasn't run on this slab, and so gives no band edges, but it gives the crystal a gap of 2.69 eV.", "The values leave out spin–orbit coupling, which takes the crystal's gap from 1.93 to 1.73 eV, and can move both band edges.", "The remaining notes are on the crystal's structure and ground state.", "The ground state's band edges weren't searched for again with spin–orbit coupling, so its gap with that may be too wide."]}, "run_times": {"this_property": ["The learned potential PET-OMat, first guess at the structure, which DFT may not use (24 atoms): 8 s on 4 vCPUs (AMD EPYC).", "The learned potential PET-OMat, screening and relaxations of candidate slabs, 5 runs: from 8 s (at most 96 atoms) to 3.5 min (at most 96 atoms, 12 faces) on 16 vCPUs, summing to 6.3 min.", "r²SCAN+rVV10 single point, 20 runs (spin-polarised): from 21 s (24 atoms, 18 k-points) to 18 min (48 atoms, 64 k-points, cell with vacuum) on 16 vCPUs, summing to 92 min.", "r²SCAN+rVV10 single point, 4 runs (spin-polarised): from 5.3 min (48 atoms, 192 k-points) to 45 min (96 atoms, 32 k-points, cell with vacuum) on 32 vCPUs (Intel Xeon), summing to 66 min.", "r²SCAN+rVV10 relaxation in a fixed cell, 7 runs (spin-polarised, cell with vacuum): from 63 s (48 atoms, 6 k-points, 4 steps) to 9.9 min (48 atoms, 25 k-points, 5 steps) on 16 vCPUs (Intel Xeon), summing to 34 min.", "r²SCAN+rVV10 relaxation in a fixed cell, 2 runs (3 k-points, spin-polarised, cell with vacuum, 4 steps): 3.6 min (120 atoms) and 14 min (192 atoms) on 32 vCPUs (Intel Xeon).", "r²SCAN+rVV10 single point with band energies, 3 runs (spin-polarised): from 26 s (24 atoms, 12 k-points, bands at 1 k-point) to 15 min (72 atoms, 6 k-points, bands at 17 k-points, cell with vacuum) on 16 vCPUs (Intel Xeon), summing to 25 min.", "r²SCAN+rVV10 single point with band energies (192 atoms, 3 k-points, bands at 11 k-points, spin-polarised, cell with vacuum): 25 min on 32 vCPUs (Intel Xeon).", "HSE06 single point with band energies (24 atoms, 12 k-points, bands at 7 k-points, spin-polarised): 2.1 min on 32 vCPUs (Intel Xeon).", "HSE06 single point, 3 runs (spin-polarised, cell with vacuum): from 2.8 min to 4.7 min (both of those: 48 atoms, 2 k-points) on 16 vCPUs (Intel Xeon), summing to 12 min.", "Together these used 104 vCPU-hours.", "These runs were for 5 cuts of its faces together."]}}